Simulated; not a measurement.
{"formula": "Co2GaAl", "space_group": "Fm-3m", "property": "altermagnetism and spin splitting", "method": {"name": "r²SCAN", "program": "dft", "known_error": "Its classing of a given order agreed with a second analysis for all 137 antiferromagnets in our tests, so it is as sure as the calculated order and structure."}, "notes": ["The remaining notes are on the crystal's structure and ground state.", "r²SCAN puts the magnetic metals Cr, Fe and Co too low in energy beside many of their compounds, so one that has been made can seem unstable, most of all where that element is among its competing phases.", "r²SCAN can give a metal moments that are too large, or that the real one lacks, and can choose the wrong order."], "caution": "The crystal's structure or ground state is in some doubt; see the notes after the results.", "structure": {"cell": {"a": 5.69}, "sites": [["Co", "8c", 0.25, 0.25, 0.25], ["Ga", "4a", 0, 0, 0], ["Al", "4b", 0.5, 0.5, 0.5]], "relaxed_in": "r²SCAN", "starting_structure": "a calculated one from the Alexandria database"}, "values": {"is_altermagnet": false, "largest_spin_moment_within_a_sphere_μB": 0.7}, "ground_state": {"method": "r²SCAN", "program": "dft", "energy_above_hull_meV_per_atom": 2, "magnetic_order": "antiferromagnetic"}, "notes_on_the_results": {"notes": ["In the calculated order, spins are opposed in 2/3 of the Co–Co pairs at 2.85 Å and in 2/3 at 4.02 Å. The real crystal's pattern can be another.", "It isn't an altermagnet, since a translation takes one spin's atoms to the other's, which makes the two spins' bands the same at every k-point. None of the orders that were searched is one.", "The remaining notes are on the crystal's structure and ground state.", "In its magnetic order, a distortion strains the crystal by up to 2.2%, which is averaged out in the structure that is given."]}}